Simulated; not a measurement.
{"formula": "Y3Ni8Ag", "space_group": "R3m", "property": "orbital make-up of the electronic states", "method": {"name": "r²SCAN, with Löwdin's projections of the states", "program": "our DFT code", "known_error": "In our tests on 61 crystals, our DFT code and VASP agreed within 0.05 eV on a centre and 1 point on a share nine times in ten, but another choice of orbitals often changes a share by 10 to 60% of itself, and typically moves a centre by 0.1 eV, or by 0.3 for an early metal's d and 0.7 for a metal's p."}, "notes": ["Our DFT code projects the states on free atoms' orbitals, made orthogonal by Löwdin's method, and our own script averages over energy, so counts and shares are approximate.", "A shell's centre is the mean energy of the middle 80% of its filled states, over all its element's atoms, and its marks are the means around their 10% and 90% points. Its count includes its share of the bonds, so a formally empty shell has one too.", "Energies are from the Fermi level, and states are counted down to −12 eV, or −17 for Y 4d. A shell may have gaps between its marks, so its centre is a mean and needn't be a level. Weight in a distant band can pull a mark far out, and the centre too.", "Densities of states are of both spins, and are converged to about 5%, except beside narrow peaks and in dips. Those at the Fermi level are averaged over about 0.1 eV, so beside a steep edge they take in its tail.", "The rest of the states lies in shells that aren't named, such as most elements' outer s, or in no orbital, as between the atoms. Most metals' empty p shells aren't projected on, so their neighbours' counts and shares take in part of that weight.", "The d shell of Y is wide enough to take in part of the neighbours' states, so its weight in the filled states and at the Fermi level can be too high."], "caution": "The crystal's structure or ground state is in some doubt; see the notes after the results.", "values": {"filled_shells": {"Y 4d": {"electrons_per_atom": 2.4, "centre_eV": -2.56, "lower_mark_eV": -4.9, "upper_mark_eV": -0.6}, "Ni 3d": {"electrons_per_atom": 8.9, "centre_eV": -1.77, "lower_mark_eV": -3.1, "upper_mark_eV": -0.6}, "Ag 4d": {"electrons_per_atom": 9.8, "centre_eV": -5.08, "lower_mark_eV": -5.6, "upper_mark_eV": -3.4}}, "states_at_the_fermi_level_per_eV_per_atom": 0.67, "mean_states_per_eV_per_atom_in_ranges_from_the_fermi_level": {"−1.5 to 0 eV": 1.84, "−0.3 to 0 eV": 1.02, "0 to 0.3 eV": 0.5, "0 to 1.5 eV": 0.54}, "shares_at_the_fermi_level_percent": {"Ni 3d": 71, "Y 4d": 13, "the rest": 16}, "states_at_the_fermi_level_per_eV_per_atom_of_its_element": {"Y 4d": 0.34, "Ni 3d": 0.71, "Ag 4d": 0.032}}, "structure": {"cell": {"a": 4.962, "c": 24.445}, "sites": [["Y", "3a", 0, 0, 0], ["Y", "3a", 0, 0, 0.1297], ["Y", "3a", 0, 0, 0.5152], ["Ni", "3a", 0, 0, 0.3188], ["Ni", "3a", 0, 0, 0.819], ["Ni", "9b", 0.1675, 0.8325, 0.4022], ["Ni", "9b", 0.1687, 0.8313, 0.9024], ["Ag", "3a", 0, 0, 0.6352]], "relaxed_in": "r²SCAN", "starting_structure": "a calculated one from the Alexandria database"}, "ground_state": {"method": "r²SCAN", "program": "our DFT code", "energy_above_hull_meV_per_atom": 18, "magnetic_order": "ferromagnetic", "kind_of_order_is_decided_in_this_method": false}, "notes_on_the_results": {"notes": ["Within 1.5 eV of the Fermi level the density of states, per eV and atom and averaged over about 0.1 eV, is highest (3.09) at −0.95 eV. It stays above half of that from −2.73 to −0.68 eV, which reaches beyond those 1.5 eV. Within 1.5 eV of the Fermi level it is lowest (0.42) at +0.30 eV.", "The remaining notes are on the crystal's structure and ground state.", "The magnetic order is undecided, since the lowest states are too close to rank with confidence. DFT often gives a metal weak moments that the real one lacks, so this one's may not be real."]}, "run_times": {"this_property": ["Our DFT code, r²SCAN single point with density of states (12 atoms, 9×9×9 k-mesh, 16×16×16 k-mesh for the density of states, spin-polarised): 2.4 min on 16 vCPUs (AMD EPYC)."]}}